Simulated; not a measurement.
{"material": "amorphous Ti₀.₇Sm₀.₃O₁.₈₅ on 4H-SiC", "family": "amorphous insulators on GaN and silicon carbide", "design": {"channel": "4H-SiC", "host": "Ti", "guest": "Sm", "share": 0.3, "nitrogen": 0}, "what": "one cell of amorphous Ti₀.₇Sm₀.₃O₁.₈₅", "formula": "Sm10Ti24O63", "method": "Quenched from the melt with the learned potential PET-MAD, which also gave the vibrations, and relaxed with its cell in r²SCAN (our DFT code). The gap with vibrations is from one snapshot, so its difference from the gap at rest is noisy. A gap is at Γ. It passes over one filled level for every 20 anions, and up to as many empty ones that are spread over fewer than ten atoms. The number of empty levels that are passed over is 1 in r²SCAN, 1 in HSE06, and in dielectric-dependent PBE0 0 at rest and 1 in the snapshot. So those four gaps may not all end on the same level. With no empty level passed over in each, and the same filled ones, the gaps would be 3.36, 4.57, 5.24 and 5.05 eV. Our DFT code is version 0.2.0, and VASP is version 6.6.1, in our patched build r10. PET-MAD gives forces in two ways, as the gradient of its energy and by a quicker direct prediction, which needn't agree with it. This cell was quenched with the gradient, and the glasses in the method's own check against measurements with the direct forces. The optical permittivity is from r²SCAN in VASP.", "check_against_measurements": {"summary": "Barriers for holes were compared with 18 photoemission values from three groups, mostly of simple oxides on GaN. A change of insulator within one group's values was 0.63 eV off, against 1.03 eV for predicting no change, but among the metal oxides alone it was hardly better than predicting no change. Barriers for electrons failed the same check (1.6 eV off, no better than no change), and oxynitrides, the interface's own dipole and the other properties are unchecked.", "properties": {"barrier for holes": {"bar": "missed, with an error in a change of 0.63 eV, where 0.5 was allowed and predicting no change gives 1.03", "least_change_taken_as_resolved": "0.65 eV"}}, "failed": {"barrier for electrons": "an error in a change of 1.63 eV, against a bar of 0.50 and 1.60 for predicting no change"}}, "known_limit": "Against 12 measured cases on GaN and SiC, ten of this method's conduction edges were within about 0.8 eV, as often high as low. MgO's was about 3 eV too low, and that of an oxide of Al and Ti 1.5 eV too high. So a change in the barrier for electrons between insulators was no better than predicting none. Where our DFT code holds a lanthanide's 4f shell in the core, it uses pslibrary's PAW files with an added f projector. That projector was set by agreement with VASP, so a repeat in VASP isn't wholly independent.", "caveats": ["The learned potential treated Sm as Y. DFT has Sm with its 4f shell in the core, so the edges leave out any 4f levels.", "By our own rule, a cell is partly crystallised if its cations' strongest Bragg peak is over half a perfect crystal's. Glassy ones have 0.15 to 0.4 of it, and some lie between.", "The hybrid's gaps of these glasses can miss those of real films by about 2 eV either way. Silica's is 9.9 eV against a measured 8.9 (Afanas'ev and Stesmans, 2000), and MgO's barriers on GaN are 2.3 eV for holes and 0.1 for electrons, against a measured 1.2 and 2.8 (Supardan and colleagues, 2019)."], "quench_ps": 13.8, "partly_crystallised": false, "density_g_cm3": 4.496, "optical_permittivity_zz": 4.179, "gap_ev": {"r2scan": 3.461, "hse06": 4.657, "dielectric_dependent_pbe0": 5.236, "dielectric_dependent_pbe0_with_vibrations": 5.167}, "cations": {"Sm": {"anions_around": 7.1, "median_bond_angstrom": 2.392}, "Ti": {"anions_around": 5.208, "median_bond_angstrom": 1.899}}, "largest_force_left_ev_angstrom": 0.024, "structure_from_learned_potential": {"lattice_angstrom": [[10.932, 0.0, 0.0], [0.0, 10.932, 0.0], [0.0, 0.0, 10.932]], "sites_fractional": [["O", 0.8964, 0.6468, 0.7796], ["Sm", 0.6975, 0.7473, 0.7731], ["Sm", 0.1464, 0.366, 0.5708], ["Sm", 0.6585, 0.1339, 0.2715], ["O", 0.5307, 0.9886, 0.194], ["O", 0.8105, 0.4345, 0.0042], ["O", 0.5056, 0.128, 0.6253], ["Ti", 0.3752, 0.0951, 0.4904], ["O", 0.5189, 0.3358, 0.734], ["Ti", 0.8681, 0.4835, 0.8354], ["O", 0.4112, 0.6415, 0.5386], ["O", 0.2793, 0.4673, 0.4415], ["Sm", 0.169, 0.2434, 0.1875], ["O", 0.6999, 0.5842, 0.6076], ["O", 0.5632, 0.4596, 0.064], ["O", 0.2288, 0.8069, 0.5391], ["O", 0.0009, 0.213, 0.648], ["Ti", 0.8533, 0.8829, 0.4614], ["O", 0.8317, 0.0442, 0.7008], ["O", 0.8127, 0.636, 0.1052], ["O", 0.7044, 0.7909, 0.2333], ["Sm", 0.912, 0.608, 0.5768], ["O", 0.4928, 0.7266, 0.761], ["Ti", 0.9724, 0.0865, 0.7642], ["O", 0.6965, 0.5481, 0.854], ["Ti", 0.1571, 0.9573, 0.5523], ["Ti", 0.5695, 0.8668, 0.3389], ["O", 0.8258, 0.8265, 0.933], ["O", 0.1917, 0.654, 0.3281], ["Ti", 0.5516, 0.2905, 0.5842], ["O", 0.3561, 0.3359, 0.2288], ["O", 0.0155, 0.4968, 0.9328], ["O", 0.5005, 0.2057, 0.3957], ["O", 0.4435, 0.2636, 0.9854], ["Ti", 0.4026, 0.9841, 0.0757], ["Ti", 0.8611, 0.3067, 0.6328], ["O", 0.0821, 0.9785, 0.708], ["O", 0.5963, 0.7196, 0.9912], ["O", 0.6023, 0.7684, 0.4749], ["Ti", 0.2472, 0.6342, 0.4889], ["O", 0.2589, 0.0633, 0.1259], ["O", 0.0247, 0.0956, 0.1576], ["O", 0.91, 0.7252, 0.3763], ["Ti", 0.9416, 0.4848, 0.095], ["Ti", 0.7996, 0.8543, 0.0918], ["Ti", 0.6615, 0.0721, 0.6968], ["Ti", 0.319, 0.7171, 0.2055], ["O", 0.7202, 0.9723, 0.392], ["O", 0.3307, 0.2658, 0.5329], ["Ti", 0.1125, 0.9602, 0.1122], ["O", 0.8346, 0.8004, 0.5973], ["O", 0.3515, 0.5845, 0.1215], ["O", 0.7104, 0.2316, 0.5824], ["O", 0.1741, 0.8397, 0.2212], ["O", 0.9582, 0.8448, 0.156], ["Ti", 0.3926, 0.3555, 0.3932], ["Ti", 0.9312, 0.3426, 0.334], ["O", 0.0573, 0.631, 0.1152], ["O", 0.2143, 0.372, 0.0337], ["O", 0.6155, 0.9174, 0.6904], ["O", 0.3526, 0.8235, 0.07], ["O", 0.1991, 0.6385, 0.8624], ["O", 0.886, 0.4029, 0.49], ["Sm", 0.3947, 0.6853, 0.9212], ["Ti", 0.7848, 0.6443, 0.2777], ["Ti", 0.3919, 0.4037, 0.0614], ["O", 0.1159, 0.5755, 0.57], ["O", 0.6148, 0.13, 0.8392], ["O", 0.7239, 0.228, 0.0923], ["O", 0.8352, 0.2162, 0.3138], ["O", 0.909, 0.5099, 0.2695], ["O", 0.003, 0.9457, 0.4683], ["O", 0.933, 0.1441, 0.9245], ["O", 0.9773, 0.3257, 0.1433], ["O", 0.1034, 0.9072, 0.9629], ["O", 0.3133, 0.0157, 0.6356], ["Ti", 0.203, 0.4628, 0.885], ["Sm", 0.0282, 0.7257, 0.9204], ["Sm", 0.4389, 0.8375, 0.6094], ["Ti", 0.5817, 0.5987, 0.499], ["O", 0.2232, 0.0626, 0.4305], ["O", 0.3712, 0.4842, 0.9069], ["O", 0.5238, 0.4286, 0.4758], ["O", 0.4635, 0.9595, 0.4366], ["O", 0.9586, 0.4423, 0.6942], ["O", 0.7915, 0.3309, 0.7851], ["Ti", 0.8788, 0.1627, 0.0804], ["Sm", 0.6407, 0.3111, 0.9271], ["O", 0.411, 0.0118, 0.9193], ["Sm", 0.3985, 0.1725, 0.8019], ["O", 0.2131, 0.3517, 0.764], ["Ti", 0.6698, 0.579, 0.0161], ["Ti", 0.0515, 0.7255, 0.2493], ["O", 0.089, 0.3036, 0.3686], ["O", 0.4483, 0.7537, 0.2934], ["O", 0.6668, 0.566, 0.3485], ["O", 0.7918, 0.0151, 0.1189]]}, "structure_after_r2scan": {"lattice_angstrom": [[10.967, 0.132, 0.1], [0.132, 11.331, -0.125], [0.1, -0.125, 10.882]], "sites_fractional": [["O", 0.889, 0.6435, 0.7879], ["Sm", 0.691, 0.7495, 0.7831], ["Sm", 0.1412, 0.3749, 0.5707], ["Sm", 0.6632, 0.1276, 0.276], ["O", 0.546, 0.9831, 0.1838], ["O", 0.8073, 0.4271, 0.0033], ["O", 0.5038, 0.1345, 0.6226], ["Ti", 0.3757, 0.0993, 0.486], ["O", 0.5154, 0.3338, 0.7344], ["Ti", 0.8655, 0.4849, 0.835], ["O", 0.4104, 0.646, 0.5375], ["O", 0.2829, 0.473, 0.4464], ["Sm", 0.1764, 0.2358, 0.1847], ["O", 0.6929, 0.5893, 0.6068], ["O", 0.5583, 0.4617, 0.0705], ["O", 0.2287, 0.8137, 0.5379], ["O", 0.9901, 0.2191, 0.6392], ["Ti", 0.846, 0.931, 0.5184], ["O", 0.8312, 0.0383, 0.6616], ["O", 0.8105, 0.6307, 0.0982], ["O", 0.7144, 0.7916, 0.2401], ["Sm", 0.9103, 0.6138, 0.5721], ["O", 0.4877, 0.736, 0.7617], ["Ti", 0.9644, 0.0951, 0.7463], ["O", 0.6927, 0.5446, 0.8583], ["Ti", 0.161, 0.9611, 0.5417], ["Ti", 0.5795, 0.8626, 0.3457], ["O", 0.8136, 0.8314, 0.9439], ["O", 0.201, 0.6613, 0.3307], ["Ti", 0.5525, 0.2926, 0.5819], ["O", 0.3589, 0.3418, 0.2316], ["O", 0.0101, 0.4889, 0.9321], ["O", 0.5028, 0.2124, 0.3996], ["O", 0.4397, 0.2725, 0.99], ["Ti", 0.417, 0.9783, 0.0725], ["Ti", 0.856, 0.318, 0.6246], ["O", 0.085, 0.9998, 0.7051], ["O", 0.5855, 0.7105, 0.9938], ["O", 0.5964, 0.7705, 0.4792], ["Ti", 0.2486, 0.6357, 0.4898], ["O", 0.2714, 0.0543, 0.126], ["O", 0.0365, 0.0845, 0.1381], ["O", 0.9243, 0.6911, 0.3636], ["Ti", 0.9369, 0.4646, 0.0937], ["Ti", 0.8034, 0.8615, 0.1051], ["Ti", 0.6544, 0.0749, 0.6889], ["Ti", 0.3253, 0.7274, 0.2093], ["O", 0.7243, 0.9717, 0.4085], ["O", 0.322, 0.2659, 0.5222], ["Ti", 0.1334, 0.9512, 0.1055], ["O", 0.8315, 0.7997, 0.5999], ["O", 0.3491, 0.5942, 0.1251], ["O", 0.7104, 0.2362, 0.5797], ["O", 0.1748, 0.8356, 0.2205], ["O", 0.964, 0.8271, 0.1443], ["Ti", 0.3937, 0.3578, 0.3952], ["Ti", 0.9277, 0.3347, 0.3304], ["O", 0.0501, 0.6079, 0.1339], ["O", 0.2112, 0.3792, 0.0413], ["O", 0.6162, 0.9252, 0.6906], ["O", 0.3565, 0.8276, 0.0708], ["O", 0.1868, 0.6244, 0.8674], ["O", 0.886, 0.4081, 0.4844], ["Sm", 0.3805, 0.6829, 0.9186], ["Ti", 0.7901, 0.6385, 0.2718], ["Ti", 0.3901, 0.4118, 0.0658], ["O", 0.1186, 0.5842, 0.5751], ["O", 0.625, 0.1325, 0.8347], ["O", 0.734, 0.2207, 0.0938], ["O", 0.8432, 0.2074, 0.326], ["O", 0.8765, 0.4814, 0.2571], ["O", 0.0047, 0.9423, 0.4732], ["O", 0.9256, 0.1357, 0.9098], ["O", 0.9765, 0.3085, 0.1367], ["O", 0.121, 0.8876, 0.96], ["O", 0.3109, 0.0259, 0.6286], ["Ti", 0.1986, 0.4592, 0.8909], ["Sm", 0.0127, 0.7176, 0.9434], ["Sm", 0.4357, 0.8456, 0.6087], ["Ti", 0.5785, 0.5987, 0.4972], ["O", 0.2297, 0.0555, 0.4194], ["O", 0.3666, 0.482, 0.9102], ["O", 0.5249, 0.4296, 0.48], ["O", 0.4743, 0.9712, 0.4314], ["O", 0.956, 0.446, 0.6898], ["O", 0.7895, 0.3398, 0.7788], ["Ti", 0.8869, 0.1542, 0.0744], ["Sm", 0.6421, 0.3122, 0.9305], ["O", 0.4225, 0.0194, 0.9189], ["Sm", 0.387, 0.1817, 0.8039], ["O", 0.2122, 0.346, 0.7695], ["Ti", 0.6627, 0.5781, 0.0204], ["Ti", 0.0547, 0.7189, 0.2515], ["O", 0.0885, 0.3059, 0.3644], ["O", 0.4558, 0.7631, 0.2934], ["O", 0.663, 0.578, 0.3456], ["O", 0.8078, 0.0169, 0.1327]]}, "run_times": ["r²SCAN and HSE06 on the channel's crystal in our DFT code (8 atoms): 8 s on 16 vCPUs (Intel Xeon).", "melt and quench of the insulator on the channel with PET-MAD, 10 runs (274 atoms): 869 to 2,784 s each on 16 vCPUs (AMD EPYC, Intel Xeon).", "r²SCAN relaxation of the stack in our DFT code, 10 runs (370 atoms): 229 to 608 s each on 16 vCPUs (Intel Xeon).", "melt, quench and vibrations of the glass with PET-MAD, on its energy's gradient, 6 runs (97 atoms): 3,347 to 3,597 s each on 4 vCPUs (AMD EPYC).", "r²SCAN relaxation of the glass in our DFT code, 6 runs (97 atoms): 158 to 494 s each on 16 vCPUs (AMD EPYC).", "levels of the glass in our DFT code, once with HSE06 and twice with dielectric-dependent PBE0, 6 runs (97 atoms): 223 to 810 s each on 16 vCPUs (AMD EPYC, Intel Xeon)."]}